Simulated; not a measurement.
{"formula": "MoO(SO4)", "space_group": "P-1", "property": "electric field gradients and quadrupole couplings", "method": {"name": "r²SCAN+U (U = 2.7 eV on Mo)", "program": "dft", "known_error": "In our tests on 74 crystals, none a known magnet or with a U, 83 quadrupole couplings lay typically 10% from the measured ones, but small ones can be far off, and in four salts with nearly degenerate d orbitals Fe's Mössbauer splittings were mostly 1.6 to 3 times too large."}, "notes": ["The gradients are for atoms at rest. Vzz is the tensor's principal value of largest size. A coupling is the size of eQVzz/h, for the isotope's tabulated quadrupole moment Q (Stone, IAEA, INDC(NDS)-0833, 2021). A site's number counts its element's sites in the structure's order.", "The gradients are those of the magnetic state, whose order, uneven filling of the orbitals or slight distortion can give a site a gradient or an asymmetry that the structure's symmetry forbids. Where it makes a site's atoms differ, the largest is given. An NQR line leaves out the hyperfine field of that order, which would split it.", "The remaining notes are on the crystal's structure and ground state.", "The gap in r²SCAN+U may be too narrow, but a U on Mo or W can also open a gap in a crystal that is really a metal.", "r²SCAN+U can choose the wrong magnetic order, or give one to a crystal that really has none."], "caution": "Some of these results are doubtful; see the notes after them.", "structure": {"cell": {"a": 5.181, "b": 5.268, "c": 7.367, "alpha": 110.07, "beta": 108.97, "gamma": 92.44}, "sites": [["Mo", "1a", 0, 0, 0], ["Mo", "1g", 0, 0.5, 0.5], ["S", "2i", 0.396, 0.1415, 0.7522], ["O", "2i", 0.0645, 0.2954, 0.236], ["O", "2i", 0.2946, 0.1865, 0.9258], ["O", "2i", 0.2767, 0.8687, 0.5865], ["O", "2i", 0.2987, 0.8258, 0.164], ["O", "2i", 0.3351, 0.3565, 0.6688]], "relaxed_in": "r²SCAN+U (U = 2.7 eV on Mo)", "starting_structure": "a calculated one from the Alexandria database"}, "values": {"sites": {"Mo1": {"Vzz_1e21_V_per_m2": -31.9, "asymmetry": 0.1, "isotope": "95Mo", "quadrupole_coupling_size_MHz": 17.0, "highest_NQR_line_MHz": 5.08}, "Mo2": {"Vzz_1e21_V_per_m2": -14.0, "asymmetry": 0.23, "isotope": "95Mo", "quadrupole_coupling_size_MHz": 7.44, "highest_NQR_line_MHz": 2.21}, "S": {"Vzz_1e21_V_per_m2": -1.43, "asymmetry": 0.83, "isotope": "33S", "quadrupole_coupling_size_MHz": 2.41, "highest_NQR_line_MHz": 1.34}, "O1": {"Vzz_1e21_V_per_m2": -1.76, "asymmetry": 0.91, "Vzz_axis": "at 21° to its shortest bond (to Mo)", "isotope": "17O", "quadrupole_coupling_size_MHz": 1.09, "highest_NQR_line_MHz": 0.293}, "O2": {"Vzz_1e21_V_per_m2": 14.8, "asymmetry": 0.15, "Vzz_axis": "towards a neighbouring S", "isotope": "17O", "quadrupole_coupling_size_MHz": 9.15, "highest_NQR_line_MHz": 2.73}, "O3": {"Vzz_1e21_V_per_m2": 14.5, "asymmetry": 0.12, "Vzz_axis": "towards a neighbouring S", "isotope": "17O", "quadrupole_coupling_size_MHz": 8.98, "highest_NQR_line_MHz": 2.68}, "O4": {"Vzz_1e21_V_per_m2": 14.9, "asymmetry": 0.23, "Vzz_axis": "towards a neighbouring S", "isotope": "17O", "quadrupole_coupling_size_MHz": 9.23, "highest_NQR_line_MHz": 2.74}, "O5": {"Vzz_1e21_V_per_m2": 14.7, "asymmetry": 0.17, "Vzz_axis": "towards a neighbouring S", "isotope": "17O", "quadrupole_coupling_size_MHz": 9.11, "highest_NQR_line_MHz": 2.72}}}, "ground_state": {"method": "r²SCAN+U", "program": "dft", "energy_above_hull_meV_per_atom": 0, "magnetic_order": "antiferromagnetic"}, "notes_on_the_results": {"notes": ["By Löwdin's projections, O2's p orbital along the axis of Vzz holds 1.44 electrons, and the two across it 1.79 each on average; O4's p orbital along the axis of Vzz holds 1.43 electrons, and the two across it 1.78 each on average; O5's p orbital along the axis of Vzz holds 1.44 electrons, and the two across it 1.78 each on average. These counts move charge from anions to cations, so they compare only between sites with like neighbours, and to about 0.03 electron. In our tests such counts followed large changes of a gradient, but not always those of about 10%.", "Where the asymmetry is near 1, Vzz's sign and axis say little.", "The remaining notes are on the crystal's structure and ground state.", "The electrons with a U may settle in several states, and this is the lowest that a search found in this cell."]}, "run_times": {"this_property": ["r²SCAN+U single point with electric field gradients (28 atoms, 120 k-points, spin-polarised): 30 s on 16 vCPUs (AMD EPYC).", "r²SCAN+U single point (28 atoms, 120 k-points, spin-polarised): 38 s on 16 vCPUs (AMD EPYC).", "Together these used 18 vCPU-minutes."]}}